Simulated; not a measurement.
{"formula": "Al2(HPO3)3", "space_group": "P6_3/m", "property": "orbital make-up of the electronic states", "method": {"name": "r²SCAN, with Löwdin's projections of the states", "program": "our DFT code", "known_error": "In our tests on 61 crystals, our DFT code and VASP agreed within 0.05 eV on a centre and 1 point on a share nine times in ten, but another choice of orbitals often changes a share by 10 to 60% of itself, and typically moves a centre by 0.1 eV, or by 0.3 for an early metal's d and 0.7 for a metal's p."}, "notes": ["Our DFT code projects the states on free atoms' orbitals, made orthogonal by Löwdin's method, and our own script averages over energy, so counts and shares are approximate.", "A shell's centre is the mean energy of the middle 80% of its filled states, over all its element's atoms, and its marks are the means around their 10% and 90% points. Its count includes its share of the bonds, so a formally empty shell has one too.", "What a shell has below the lowest energy that is counted, as in the 2s bands of N, O and F, is left out, so its count can be short.", "Energies are from the valence-band top, and states are counted down to −12 eV. A shell may have gaps between its marks, so its centre is a mean and needn't be a level. Weight in a distant band can pull a mark far out, and the centre too.", "The shares of the highest filled and the lowest empty state are means over any states that are degenerate with them. Those within 0.3 eV can differ, since a flatter band nearby can outweigh that state.", "The remaining notes are on the crystal's structure and ground state.", "The gap in r²SCAN is typically 20 to 30% too narrow, by our tests."], "caution": "Some of these results are doubtful; see the notes after them.", "structure": {"cell": {"a": 7.878, "c": 7.105}, "sites": [["Al", "4f", "1/3", "2/3", 0.0555], ["H", "6h", 0.0152, 0.1764, 0.25], ["P", "6h", 0.3612, 0.0495, 0.25], ["O", "6h", 0.1367, 0.5175, 0.25], ["O", "12i", 0.1654, 0.7217, 0.571]], "relaxed_in": "r²SCAN", "starting_structure": "a measured one from the Crystallography Open Database"}, "values": {"filled_shells": {"Al 3p": {"electrons_per_atom": 0.7, "centre_eV": -4.81, "lower_mark_eV": -8.2, "upper_mark_eV": -1.9}, "H 1s": {"electrons_per_atom": 1.0, "centre_eV": -3.49, "lower_mark_eV": -8.2, "upper_mark_eV": -0.6}, "P 3p": {"electrons_per_atom": 1.5, "centre_eV": -5.06, "lower_mark_eV": -7.0, "upper_mark_eV": -2.8}, "O 2p": {"electrons_per_atom": 5.1, "centre_eV": -2.59, "lower_mark_eV": -6.6, "upper_mark_eV": -0.4}}, "shares_within_0.3_eV_of_the_valence_band_top_percent": {"O 2p": 96, "H 1s": 1, "P 3p": 1, "the rest": 2}, "shares_within_0.3_eV_of_the_conduction_band_bottom_percent": {"H 1s": 26, "P 3p": 18, "O 2p": 7, "Al 3p": 2, "the rest": 48}, "shares_of_the_highest_filled_state_percent": {"O 2p": 98, "the rest": 1}, "shares_of_the_lowest_empty_state_percent": {"H 1s": 31, "O 2p": 6, "P 3p": 4, "the rest": 60}}, "ground_state": {"method": "r²SCAN", "program": "our DFT code", "energy_above_hull_meV_per_atom": 0, "magnetic_order": "none"}, "notes_on_the_results": {"notes": ["The rest of the states lies in shells that aren't named, such as most elements' outer s, or in no orbital, as between the atoms. At the conduction-band bottom it is so large that the named shells are a poor description."]}, "run_times": {"this_property": ["Our DFT code, r²SCAN single point with density of states (34 atoms, 4×4×4 k-mesh, 8×8×8 k-mesh for the density of states): 22 s on 16 vCPUs (AMD EPYC)."]}}